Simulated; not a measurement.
{"formula": "C5H4ClGeNOS", "space_group": "P2_1/c", "property": "effective masses", "method": {"name": "r²SCAN+rVV10 without spin–orbit coupling or phonons, as the bare bands' conductivity masses, averaged over each edge's carriers at 300 K", "program": "The DFT code and BoltzTraP2 26.3.1"}, "notes": ["A carrier's mass is the harmonic mean over directions.", "The distance to the next band is the least at one k-point, among the states within 0.1 eV of the edge.", "A density-of-states mass gives the effective density of states at 300 K, and can lie under the conductivity mass where a band isn't parabolic.", "Coordinates of k are in the reciprocal axes of the conventional cell.", "The remaining notes are on the crystal's structure and ground state.", "In a crystal of molecules, the gap in r²SCAN+rVV10 was typically 35 to 45% narrower than by G₀W₀ in our tests."], "values": {"electron_mass_mₑ": 6.3, "electron_masses_by_direction_mₑ": {"at 7° from the normal to the ab plane": 4.3, "at 7° from a": 7.4, "along b": 9.2}, "electron_density_of_states_mass_mₑ": 5.6, "effective_density_of_conduction_states_at_300_K_per_cm3": 3.4e+20, "conduction_bottom_at": "Γ", "distance_to_the_next_conduction_band_eV": 0.0, "hole_mass_mₑ": 4.7, "hole_masses_by_direction_mₑ": {"at 2° from the normal to the bc plane": 2.5, "at 2° from c": 6.8, "along b": 11}, "hole_density_of_states_mass_mₑ": 6.4, "effective_density_of_valence_states_at_300_K_per_cm3": 4e+20, "valence_top_at": "near k = (0.5, 0.33, 0)", "distance_to_the_next_valence_band_eV": 0.0}, "structure": {"cell": {"a": 6.45, "b": 12.908, "c": 9.099, "beta": 101.99}, "sites": [["N", "4e", 0.1855, 0.0316, 0.3228], ["H", "4e", 0.0976, 0.1045, 0.5009], ["H", "4e", 0.2938, 0.6803, 0.0963], ["H", "4e", 0.3729, 0.5577, 0.309], ["H", "4e", 0.4412, 0.2038, 0.5681], ["Ge", "4e", 0.0661, 0.1246, 0.8537], ["C", "4e", 0.2238, 0.098, 0.4399], ["C", "4e", 0.3261, 0.013, 0.2332], ["C", "4e", 0.4118, 0.1514, 0.4732], ["C", "4e", 0.4414, 0.6377, 0.1181], ["C", "4e", 0.4848, 0.5694, 0.2372], ["O", "4e", 0.0066, 0.014, 0.7068], ["S", "4e", 0.2645, 0.5771, 0.5915], ["Cl", "4e", 0.0628, 0.7461, 0.3273]], "relaxed_in": "r²SCAN+rVV10", "starting_structure": "a measured one from the Crystallography Open Database"}, "ground_state": {"method": "r²SCAN+rVV10", "program": "dft", "energy_above_hull_meV_per_atom": 391, "magnetic_order": "none"}, "notes_on_the_results": {"on_the_method": {"known_error": "We have no test on crystals of molecules or on bands as narrow as its electrons' and holes', whose masses depend strongly on the functional, and whose real carriers often hop as small polarons."}}, "run_times": {"this_property": ["r²SCAN+rVV10 single point with band energies, 6 runs (56 atoms, 12 k-points): from 13 s (bands at 1 k-point) to 2.0 min (bands at 320 k-points) on 16 vCPUs (Intel Xeon), summing to 6.5 min.", "BoltzTraP2, band interpolation and Boltzmann transport (56 atoms, 10 bands, 265 irreducible k-points): 5 s on 4 vCPUs (AMD EPYC).", "Together these used 1.7 vCPU-hours."]}}